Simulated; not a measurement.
{"step": "SiH4* → SiH3* + H*", "covered_by": "(CH3)3CN*, 5 in the cell, or 3.0 a nm²", "face": "Mo(321)", "about": "Part of a network of reactions for the thermal atomic layer deposition of Mo on itself. The slab was cut from the crystal at rev-vdW-DF2's lattice (a = 3.149 Å), and is 8.2 Å thick, with its lowest 45% of atoms held. It has narrow (110) terraces, between close-packed steps. In rev-vdW-DF2's tests of this slab with Cl, CO and an adatom, a finer k-mesh than the energies' moved an energy of adsorption by up to 0.02 eV (0.9%), a wider cell (where the site was the same) by 0.010 eV (0.5%), and more held layers by 0.007 eV (0.4%), where the percentages are of those energies' mean size.", "method": "Plane-wave PAW DFT in our DFT code. rev-vdW-DF2 made the structures and vibrations, from starts that learned potentials proposed, and r²SCAN+rVV10, optB88-vdW and RPBE are single points on those structures. optB88-vdW is close kin to rev-vdW-DF2, so their agreement shows little. RPBE has no dispersion, so it binds large fragments too weakly, to the slab and to each other. A star marks what is adsorbed. Energies are electronic, with no zero-point energy unless they say so. PET-MAD ran with D3 dispersion. The slab is Mo99, with its lowest 45 atoms held, in a cell of 1.67 nm² by 27.5 Å, with a dipole correction. Its k-mesh is 2×2 shifted for structures and 2×2 shifted for energies, which are extrapolated from a Gaussian smearing of 0.2 eV. Each energy had a search for lower electronic states. rev-vdW-DF2's also tested for a magnet, and the other methods have spin only where it found one. In a bond or a structure the slab's atoms are marked (s) and the layer's (l), and z is from the slab's highest atom under the layer alone. Atoms count as bonded within 1.22 times the sum of their covalent radii plus 0.1 Å, and hollows of different stacking aren't told apart. Wavenumbers are with the slab held still, so by the reduced mass the stretch of a bond to one of its atoms is too low, by up to about half where that atom is much the lighter. The layer is held still too, so the stretch of a heavy atom's bond to one of its light atoms can be several times too low. The layer's copies are spectators, and whatever the equation names is added to them. Every structure has that same count, which stay whole on the slab but are arranged anew, and its energy is taken against the layer alone, as its own search arranged it, which needn't be the lowest way. What is added can squeeze the spectators into the rest of a small cell, which can cost more than on a wide face at this coverage. Only a metal atom that is added, bare or in a complex, may bond to spectators, and not if one of its ligands is their like. Any other bond to one counts as another species, and so as another step. Whether such a layer would form, or last at a process's temperature, isn't tested here. Each reactant and product is at its lowest found, in a cell of its own with the whole layer. But SiH4* was sought by landing the free molecule, so a lower form may lie behind a barrier. A path may pass through such a form, and the values still count from the given one.", "the_layer_alone_in_rev-vdW-DF2": {"copies_by_their_bonds": {"N to 3 Mo": 4, "N to 2 Mo": 1}}, "search": "The learned potential PET-MAD began 18 scans and 40 guesses with the bonds half made, tried tops in 112 further arrangements of the spectators, and refined the lowest. DFT tried 2 of its lowest paths, and a lower one may exist. Moves between sites, of the spectators too, are taken to be faster than the step.", "known_errors": ["Against 15 barriers of small molecules on Ru, Rh, Ir and NiAl, derived from measurements (three are those of functionals that match molecular beams, one of them RPBE), the mean absolute error was 0.41 eV (46% of the mean size) in rev-vdW-DF2, 0.50 (55%) in r²SCAN+rVV10, 0.35 (39%) in optB88-vdW and 0.16 (18%) in RPBE. On average rev-vdW-DF2 put the 7 from the gas 0.56 eV (77%) too low, the 5 splittings on the surface 0.29 eV (31%) too low and the 3 recombinations 0.28 eV (22%) too high. In rev-vdW-DF2, 29 differences between them of over 0.2 eV (0.87 on average) were 58% off, and 86% had the right sign. So rev-vdW-DF2 missed our pass mark (0.2 eV and 25%, with differences under 50% off and 85% right in sign). RPBE met it. Trends between faces are barely tested. No measured case had a halogen, a precursor or a large ligand, or was on Mo or a silicide.", "That check is of clean faces. Among spectators only two values were checked, water's binding among O on Ru and CO's barrier to burning among O on Rh (with 0.44 of a layer, against the measured 0.5), and the mean absolute error was 0.18 eV (20% of the mean size) in rev-vdW-DF2, 0.33 (37%) in r²SCAN+rVV10, 0.18 (21%) in optB88-vdW and 0.27 (30%) in RPBE. These are too few for a pass.", "A lower arrangement may exist. A fragment that is no step's reactant has seldom had such a start.", "Of 161 random states and tops on covered faces, a search twice as long from another seed found one lower by over 0.1 eV for 29 (18%), by 1.12 eV at most, and only a higher one for 25. It found one for 1 of the 2 that had none.", "In 14 random cases with no spin in the narrower cells, VASP's r²SCAN+rVV10 gave the saddles' heights over their two ends within 0.008 eV of this program's on average (1.0% of their mean size), and 0.04 eV at worst."], "outcome": "On the lowest proposed path DFT found no saddle, and its start relaxed straight to the products. The top is no stationary point: DFT relaxed it with its reacting coordinates held where PET-MAD's path was highest, and with springs on any other bond within the adsorbate that was about to part.", "reaction_energy_eV": {"covered": {"rev-vdW-DF2": -2.4, "r²SCAN+rVV10": -2.55, "optB88-vdW": -2.31, "RPBE": -2.24, "range": "0.31 eV, 13% of their mean size (0.24 eV without RPBE)", "signs": "agree"}}, "entrance": "PET-MAD pressed the molecule through the layer onto the slab and lifted it off in several ways, and DFT relaxed only the highest point of the lowest one or two, with the height of its centre held and springs that keep its bonds from stretching far, which can raise it. A point whose layer then moved by over 0.8 Å is passed over, so the easiest way in may be lower. It lay 6.4 Å from the slab, and at -0.08 eV against the free molecule in rev-vdW-DF2. So no clear barrier over the gas was seen, but the potential may hide one further in. The layer moved by up to 0.3 Å in that relaxation, so a point further in may lie higher.", "in_rev-vdW-DF2": {"apart": {"SiH4*": "Si to 3 Mo; H to 1 Mo (×3)", "H*": "H to 2 Mo", "SiH3*": "Si to 6 Mo; H to 1 Mo (×2)"}, "along_the_path": {"top": {"eV_against_the_top_on_the_structures_mesh": 0.0, "parting_Si1–H2_Å": 2.03, "bonded": "Si to 3 Mo; H to 2 Mo; H to 1 Mo (×2)"}, "after": {"eV_against_the_top_on_the_structures_mesh": -0.03, "parting_Si1–H2_Å": 2.08, "bonded": "Si to 3 Mo; H to 3 Mo; H to 1 Mo (×2)"}}, "at_the_top": {"bonds_to_the_slab_Å": {"Si1–Mo(s)": [2.51, 2.58, 2.62], "H2–Mo(s)": [1.89, 1.91], "H3–Mo(s)": [1.89], "H5–Mo(s)": [1.85]}, "own_bonds_Å": {"Si1–H3": 1.73, "Si1–H4": 1.49, "Si1–H5": 1.69}, "bader_charge_e": -0.91, "bader_charges_e": {"Si1": 1.27, "H2": -0.46, "H3": -0.54, "H4": -0.63, "H5": -0.55}, "work_function_eV": {"the_layer_alone": 3.45, "with_it": 3.55}, "wavenumbers_cm-1": "450i 156 210 318 367 520 580 662 977 1140 1152 1218 1364 1467 2130", "to_the_nearest_spectators_Å": ["H4–H(l) 2.10", "H5–H(l) 2.26", "H5–H(l) 2.53"], "structure_Å": "Si1 0.00 0.00 0.97; H2 -1.02 1.51 0.08; H3 -0.64 -1.47 1.63; H4 -0.39 0.83 2.15; H5 1.55 -0.28 1.58; Mo(s) -0.58 -0.10 -1.59; Mo(s) -0.45 -2.33 -0.04; Mo(s) 2.12 -0.81 -0.10; Mo(s) -0.21 2.93 -0.88; Mo(s) -2.66 1.55 -0.89; H(l) -2.37 1.43 2.47; H(l) 3.50 -0.14 2.73; H(l) 2.73 -2.42 2.24"}}, "notes": ["Some of the clean face's values are from a cell of another width.", "The clean face's top is no saddle.", "Where a top lies below the reactants or the products, the barrier is only the rise to the higher of those."], "doubts": ["Some of these results are doubtful; see the notes after them."], "notes_on_the_results": {"doubts": ["In rev-vdW-DF2 2 of 6 starts of SiH4* didn't stay as they were. The lowest of those became SiH3* + H*, 1.11 eV below the given state, which may be short-lived.", "On PET-MAD 36 of 56 starts of SiH4* broke up, so it may split where it reaches the slab, as most of those starts put it in a ready hole in the layer. Its state is only the lowest that stayed whole."]}, "run_times": ["a search for a fragment's layers with the learned potential PET-MAD (225 atoms): 6,111 s on 16 vCPUs (AMD EPYC).", "anneals by molecular dynamics, and relaxations with a learned potential, and not DFT (169 atoms): 160 s on one shared H100.", "relaxations with a learned potential, and not DFT (169 atoms): 2 s on one shared H100.", "rev-vdW-DF2 relaxation of a slab in our DFT code, 5 runs (169 atoms): 235 to 605 s each on 16 vCPUs (AMD EPYC, Intel Xeon).", "rev-vdW-DF2 single point on a slab in our DFT code, with a search for lower electronic states, 3 runs (169 to 174 atoms): 89 to 1,880 s each on 16 vCPUs (AMD EPYC, Intel Xeon).", "a search for a fragment's poses with the learned potential PET-MAD (104 atoms): 295 s on 16 vCPUs (Intel Xeon).", "a search for a step's saddles with the learned potential PET-MAD, 2 runs (104 to 174 atoms): 899 to 3,128 s each on 16 vCPUs (AMD EPYC, Intel Xeon).", "a search for a fragment's poses among spectators with the learned potential PET-MAD (174 atoms): 1,436 s on 16 vCPUs (AMD EPYC).", "rev-vdW-DF2 search for a saddle and its ends in our DFT code, with the learned potential PET-MAD choosing the steps (174 atoms): 1,152 s on 16 vCPUs (AMD EPYC).", "r²SCAN+rVV10 single point on a slab in our DFT code, with a search for lower electronic states, 2 runs (169 to 174 atoms): 481 to 486 s each on 16 vCPUs (Intel Xeon).", "optB88-vdW single point on a slab in our DFT code, with a search for lower electronic states, 2 runs (169 to 174 atoms): 103 to 137 s each on 16 vCPUs (AMD EPYC, Intel Xeon).", "RPBE single point on a slab in our DFT code, with a search for lower electronic states, 2 runs (169 to 174 atoms): 74 to 87 s each on 16 vCPUs (AMD EPYC, Intel Xeon).", "rev-vdW-DF2 force constants of an adsorbate by finite differences in our DFT code (174 atoms): 984 s on 16 vCPUs (AMD EPYC)."]}